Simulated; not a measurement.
{"what": "The least recoil energy that knocks Cl off a surface, as in sputtering and in the ion step of plasma atomic layer etching", "surface": "Si(111), with one Cl on each top Si atom", "kick": "It's given to the Cl atom, 25° from the outward normal, towards one azimuth that was drawn at random from those with no atom straight ahead.", "series": "Other records change the material, its ending, the modifier, its coverage, the kicked atoms or the angle.", "method": "Born–Oppenheimer molecular dynamics in plane-wave PAW DFT, with r²SCAN in VASP, a cutoff of 400 eV and no dipole correction. It has a shifted 2×2 mesh, Gaussian smearing of 0.08 eV, whose free energy it follows, and the PAW files Cl, H and Si.", "search": "The kicked atoms are given one common velocity, and the rest start still, at 0 K. Velocity Verlet moves them on VASP's forces, with no thermostat and a time step that keeps each move under about 0.1 Å. As bonds stretch, the electrons are solved again from spin-polarised starts, and a lower state is taken. A trial near the threshold then goes back to about where that state became the lower. The energy that it still gains is added to the outward motion of the kicked atoms and their ligands. A trial ends once the leading atom has turned back, or has come clear, with whatever it carries, by 2.5 Å more than the covalent radii's sum and at least 4 Å, or by 0.8 Å less once it's over the whole slab and pulled by under 0.2 eV/Å. One that does neither in 1.6 ps or 700 steps, or that nears the slab's next image, counts as not leaving. One that is clear counts as leaving if it has energy to spare. That is its kinetic energy along the normal, less the binding that remains and the numerical drift of the total energy, of which a hot molecule, or one with atoms that weren't kicked, is charged only its rise's share. The binding comes from the slab and the fragment calculated apart, each neutral and as it stands. Kicks are tried until one that takes it off and one that doesn't lie within 6%. That assumes that a stronger kick never does less, which can fail where the atom runs into others or can take them with it. Where that seemed likely, a weaker kick was tried too.", "limits": "This is one site and one direction, and counts only the first flight. What leaves is taken to be neutral, and the electrons stay in their lowest state that was found. Their total spin is free to change, which a real flight may be too quick for, and would then cost more. There are no vibrations, which would spread the threshold, and no spin–orbit coupling, which would lower it for a heavy open-shell atom. It isn't the ion energy at which sputtering begins, since an ion passes on only part of its energy, and that has to be turned outwards.", "check_against_measurements": "Three thresholds in r²SCAN were checked against electron-beam damage. A threshold's largest part is the energy to free an atom, which was checked by 24 elements' cohesive energies, without zero-point or spin–orbit terms. In r²SCAN those are a mean of 0.36 eV (6%) off, and the differences between elements 0.51 eV (25%), of which 94% have the right sign. The three thresholds meet the marks that were set beforehand, but those differences miss theirs, of 20%, so a comparison between elemental solids is rough. Its bonds to other elements weren't checked.", "slab": "Cl₉H₉Si₅₄, over 115 Å². The slab was cut from the bulk crystal, with 3 bilayers and an H-capped back. The lowest bilayer and its H are held. Its lattice is r²SCAN+rVV10's, from our DFT code. Its free atoms were relaxed in r²SCAN in VASP, to a largest force of 0.03 eV/Å.", "threshold_in_r²SCAN": {"eV": 5.23, "between_eV": [5.209, 5.496], "found": "where the spare energy vanishes, by interpolation", "the_Cl_leaves_just_above_it_as": "Cl", "ratio_to_the_frozen_removal_energy": 1.3}, "the_kicked_atoms": {"about": "In r²SCAN, before the kick. Bonds are judged by distance, up to 1.25 times the covalent radii's sum, but none is counted between a compound's cations, and only one for an H on a non-metal. Bader's charges scatter by about 0.1 e between like atoms, and divide a bond between the host's own atoms unreliably.", "kicked_mass_Da": 35.5, "depth_of_the_Cl_under_the_highest_atom_Å": 0.0, "bonds_to_the_rest_Å": {"Cl–Si": [2.06]}, "Bader_charges_e": {"the_kicked_Cl": -0.72, "mean_of_the_atoms_that_hold_it": {"Si": 0.76}}, "the_slab's_gap_on_these_k_points_eV": 1.36}, "frozen_removal_energy": {"about": "The energy to take the kicked atoms far away with every atom frozen, theirs and the slab's, as single points on the r²SCAN structure. The slab and the free atoms are each neutral, and each the lowest that a few starting spins led to. The other methods start from r²SCAN's electronic states, and only rVV10 has long-range dispersion. Nothing relaxes, so it's more than a desorption energy.", "eV": {"r²SCAN": 4.02, "r²SCAN+rVV10": 4.17, "PBEsol": 4.29, "RPBE": 3.68, "HSE06": 3.99}, "the_methods": "agree that it costs energy", "spread_eV": 0.61, "spread_%_of_r²SCAN's": 15.1, "moments_in_r²SCAN_μB": {"free Cl": 1, "the slab that is left": 1.0}}, "trials_in_r²SCAN": [{"kick_eV": 5.209, "outcome": "Cl comes clear, but would fall back", "after_fs": 160, "steps_calculated": 52, "highest_rise_Å": 3.31, "kinetic_energy_along_the_normal_eV": 0.32, "binding_that_remains_eV": 0.32, "spare_eV": -0.02, "gained_by_changes_of_spin_state_eV": 0.01, "drift_of_the_total_energy_%_of_the_kick": 0.5}, {"kick_eV": 5.496, "outcome": "Cl leaves", "after_fs": 125, "steps_calculated": 43, "highest_rise_Å": 3.18, "kinetic_energy_along_the_normal_eV": 0.59, "binding_that_remains_eV": 0.22, "spare_eV": 0.34, "gained_by_changes_of_spin_state_eV": 0.04, "drift_of_the_total_energy_%_of_the_kick": 0.5}, {"kick_eV": 6.545, "outcome": "Cl leaves", "after_fs": 83, "steps_calculated": 39, "highest_rise_Å": 3.0, "kinetic_energy_along_the_normal_eV": 1.57, "binding_that_remains_eV": 0.26, "spare_eV": 1.29, "gained_by_changes_of_spin_state_eV": 0.05, "drift_of_the_total_energy_%_of_the_kick": 0.4}], "the_slowest_flight_that_left": {"about": "In r²SCAN, after the kick of 5.496 eV. The rise, the kinetic energy and the pull are along the normal, for the centre of mass of the kicked atoms with any ligands that hung on them, less any that have broken away. Their moment is that within the PAW spheres, which hold only part of it.", "columns": ["fs", "rise_Å", "kinetic_energy_eV", "the_cell's_potential_energy_eV", "pull_back_eV_per_Å", "moment_μB"], "rows": [[11.62, 0.54, 3.37, 1.15, 2.79, 0.0], [23.69, 1.01, 2.18, 2.32, 2.23, 0.0], [41.23, 1.53, 1.21, 3.46, 1.51, 0.0], [63.87, 2.04, 0.76, 4.17, 0.41, 0.41], [89.97, 2.54, 0.65, 4.3, 0.12, 0.47], [117.18, 3.04, 0.6, 4.14, 0.07, 0.52]], "hardest_pull_eV_per_Å": 2.79, "at_a_rise_of_Å": 0.47, "as_Cl_comes_clear": {"angle_from_the_normal_deg": 38, "kinetic_energy_of_its_sideways_motion_eV": 0.36, "kinetic_energy_of_the_slab_eV": 0.51, "largest_move_of_an_atom_of_the_slab_Å": 0.16}}, "least_energy_of_a_particle_that_could_give_the_kick": {"about": "By the kinematics of one elastic head-on collision, from the r²SCAN threshold. They hold only for one direct hit from behind the atom, as by an electron that has crossed a thin foil, and aren't thresholds for a plasma's ions.", "an_ion_eV": {"He": 14.3, "Ne": 5.65, "Ar": 5.25, "Kr": 6.26, "Xe": 7.81}, "an_electron_keV": 78.4}, "tests_of_the_method": {"The frozen removal energy in r²SCAN on a Γ-centred 3×3 mesh": {"eV": 4.02, "difference_eV": 0.0, "difference_%": 0.0}}, "structure": {"about": "In Å, with atoms counted from 0.", "cell": [[11.531, 0.0, 0.0], [-5.766, 9.986, 0.0], [0.0, 0.0, 24.6]], "symbols": ["Si", "Si", "Si", "Si", "Si", "Si", "Si", "Si", "Si", "Si", "Si", "Si", "Si", "Si", "Si", "Si", "Si", "Si", "Si", "Si", "Si", "Si", "Si", "Si", "Si", "Si", "Si", "Si", "Si", "Si", "Si", "Si", "Si", "Si", "Si", "Si", "Si", "Si", "Si", "Si", "Si", "Si", "Si", "Si", "Si", "Si", "Si", "Si", "Si", "Si", "Si", "Si", "Si", "Si", "H", "H", "H", "H", "H", "H", "H", "H", "H", "Cl", "Cl", "Cl", "Cl", "Cl", "Cl", "Cl", "Cl", "Cl"], "positions": [[1.922, 7.767, 3.495], [5.766, 1.11, 3.495], [3.844, 4.438, 3.495], [5.766, 7.767, 3.495], [9.609, 1.11, 3.495], [7.687, 4.438, 3.495], [-1.922, 7.767, 3.495], [1.922, 1.11, 3.495], [0.0, 4.438, 3.495], [0.0, 6.658, 4.28], [3.844, 0.0, 4.28], [1.922, 3.329, 4.28], [3.844, 6.658, 4.28], [7.687, 0.0, 4.28], [5.766, 3.329, 4.28], [-3.844, 6.658, 4.28], [0.0, 0.0, 4.28], [-1.922, 3.329, 4.28], [3.844, 6.658, 6.628], [7.688, 0.0, 6.628], [5.766, 3.329, 6.628], [-3.843, 6.658, 6.628], [0.0, 0.0, 6.628], [-1.922, 3.329, 6.628], [0.0, 6.658, 6.628], [3.844, 0.0, 6.628], [1.922, 3.329, 6.628], [1.923, 5.548, 7.415], [0.001, 8.876, 7.415], [3.844, 2.219, 7.415], [5.766, 5.548, 7.415], [3.844, 8.876, 7.415], [7.688, 2.219, 7.415], [-1.921, 5.548, 7.415], [-3.843, 8.876, 7.415], [0.001, 2.219, 7.415], [5.766, 5.548, 9.77], [3.844, 8.877, 9.77], [7.688, 2.22, 9.77], [-1.921, 5.548, 9.77], [-3.843, 8.877, 9.77], [0.001, 2.22, 9.77], [1.922, 5.548, 9.77], [0.0, 8.877, 9.77], [3.844, 2.219, 9.77], [3.845, 4.438, 10.541], [1.923, 7.767, 10.541], [5.767, 1.11, 10.541], [7.688, 4.438, 10.541], [5.766, 7.767, 10.541], [9.61, 1.11, 10.541], [0.001, 4.438, 10.54], [-1.921, 7.767, 10.541], [1.923, 1.11, 10.541], [1.922, 7.767, 2.0], [5.765, 1.11, 2.0], [3.843, 4.438, 2.0], [5.765, 7.767, 2.0], [9.609, 1.11, 2.0], [7.687, 4.438, 2.0], [-1.922, 7.767, 2.0], [1.922, 1.11, 2.0], [0.0, 4.438, 2.0], [3.846, 4.438, 12.603], [1.924, 7.768, 12.602], [5.767, 1.11, 12.602], [7.689, 4.438, 12.603], [5.766, 7.767, 12.603], [9.61, 1.109, 12.602], [0.002, 4.438, 12.602], [-1.92, 7.767, 12.603], [1.924, 1.109, 12.602]], "held_atoms": [0, 1, 2, 3, 4, 5, 6, 7, 8, 9, 10, 11, 12, 13, 14, 15, 16, 17, 54, 55, 56, 57, 58, 59, 60, 61, 62], "kicked_atoms": [63], "direction_of_the_kick": [0.314, 0.282, 0.906], "moves_of_over_0.2_Å_by_the_end_of_the_trial_at_5.496_eV": {"Cl 63": [1.55, 1.39, 3.18]}}, "run_times": ["r²SCAN relaxation in VASP (72 atoms): 329 s on 32 vCPUs (AMD EPYC).", "single point in VASP (r²SCAN), 7 runs (71 to 72 atoms): 76 to 362 s each on 32 vCPUs (AMD EPYC, Intel Xeon).", "single points of a free atom or molecule in VASP, in several spin states (r²SCAN) (1 atoms): 31 s on 16 vCPUs (AMD EPYC).", "a leg of a r²SCAN trajectory in VASP, 5 runs (72 atoms): 1,775 to 4,917 s each on 32 vCPUs (AMD EPYC).", "single points in VASP (r²SCAN, r²SCAN+rVV10, PBEsol, RPBE), 2 runs (71 to 72 atoms): 174 to 239 s each on 32 vCPUs (AMD EPYC, Intel Xeon).", "single points of a free atom or molecule in VASP, in several spin states (r²SCAN, r²SCAN+rVV10, PBEsol, RPBE) (1 atoms): 41 s on 16 vCPUs (AMD EPYC).", "r²SCAN single point in VASP, with Bader's charges by critic2 (72 atoms): 129 s on 32 vCPUs (AMD EPYC).", "single points in VASP (r²SCAN, HSE06), 2 runs (71 to 72 atoms): 853 to 2,097 s each on 32 vCPUs (AMD EPYC).", "single points of a free atom or molecule in VASP, in several spin states (r²SCAN, HSE06) (1 atoms): 42 s on 16 vCPUs (Intel Xeon)."]}